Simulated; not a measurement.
{"formula": "Cu", "space_group": "Fm-3m", "property": "relaxed structure and ground state", "method": {"name": "vdW-DF2", "program": "VASP 6.6.1", "in_general": "The crystal is relaxed with density functional theory in VASP, a plane-wave PAW code, using vdW-DF2, a nonlocal van der Waals functional, with spin. DFT starts from a learned potential's guess (PET-MAD or PET-OMat) where that lies near the starting structure, and from the starting structure too where the guess goes far. A few collinear magnetic orders are tried wherever a moment survives, and the relaxation keeps the starting symmetry unless such an order lowers it. All this is at 0 K, for perfectly ordered crystals, without zero-point energy, spin–orbit coupling or a Hubbard U. VASP gives the energies, forces and stresses, and our own optimiser moves the atoms and the cell, with the stress corrected for the finite cutoff."}, "values": {"volume_Å3_per_atom": 13.22, "density_g_per_cm3": 7.98, "formation_energy_eV_per_atom": 0.0, "band_gap_eV": 0.0, "magnetic_order": "none"}, "structure": {"cell": {"a": 3.754}, "sites": [["Cu", "4a", 0, 0, 0]], "relaxed_in": "vdW-DF2", "starting_structure": "a measured one from the Crystallography Open Database", "before_relaxation": {"space_group": "Fm-3m", "cell": {"a": 3.613}, "sites": [["Cu", "4a", 0, 0, 0]]}}, "measured": ["Measured at 293 K: a = 3.613 Å (Suh et al., Journal of Materials Science, 1988; COD 9013014). The relaxed volume is 12.2% larger."], "notes_on_the_results": {"notes": ["Relaxed Cu: space group Fm-3m, 1 atom in the primitive cell, 13.22 Å³ per atom, 7.98 g/cm³", "Neighbours: Cu has 12 Cu at 2.65 Å [cuboctahedron].", "Formation energy: 0.000 eV per atom, from fcc Cu (space group Fm-3m).", "Magnetism: no moments. No lower state came from starting with parallel spins.", "Band gap (vdW-DF2): none, so it is a metal. The density of states at the Fermi level, averaged over about 0.1 eV, is 0.31 per eV per atom."]}, "run_times": {"this_calculation": ["VASP, vdW-DF2 single point, 3 runs (1 atom, light settings): from 7 s (14×14×14 k-mesh) to 11 s (14×14×14 k-mesh, spin-polarised) on 16 vCPUs, summing to 26 s.", "The learned potential PET-OMat, finite-difference Hessian to precondition DFT's relaxation, 2 runs (1 atom): 9 to 10 s each on 4 vCPUs (AMD EPYC).", "VASP, vdW-DF2 relaxation, 2 runs (1 atom): 30 s (20×20×20 k-mesh, 3 steps) and 34 s (15×15×15 k-mesh, 5 steps) on 16 vCPUs.", "VASP, vdW-DF2 single point with band energies (1 atom, 15×15×15 k-mesh, bands at 256 k-points): 15 s on 16 vCPUs (Intel Xeon).", "Together these used 29 vCPU-minutes."]}}